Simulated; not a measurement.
{"formula": "C32H26CoF6N2O6", "space_group": "P-1", "property": "refractive index and optical absorption", "method": {"name": "r²SCAN+rVV10 by independent particles, moved to HSE06's gap, without excitons, local fields, phonons or spin–orbit coupling", "program": "dft", "known_error": "We have no test on magnets, and in our tests on 54 other crystals with direct gaps over 1.2 eV, it missed the refractive index measured below the gap by 3% on average."}, "notes": ["The onsets share the error of HSE06's gap. In our tests on 44 magnetic insulators of 3d metals, HSE06 missed the measured gap, mostly an edge of absorption, by 0.7 eV on average, and was usually too wide.", "Coordinates of k are in the reciprocal axes of the conventional cell.", "The remaining notes are on the crystal's structure and ground state.", "Without a U, the gap in r²SCAN+rVV10 of a compound with moments on an open d shell can be several times too narrow.", "r²SCAN+rVV10 can choose the wrong magnetic order, or give one to a crystal that really has none."], "caution": "Some of these results are doubtful; see the notes after them.", "values": {"refractive_index_at_long_wavelengths": 1.72, "electronic_permittivity": 2.96, "refractive_index_at_589_nm": 1.77, "refractive_index_at_589_nm_by_polarisation": {"at 51° from c": 1.6, "at 46° from b": 1.69, "at 37° from a": 1.99}, "birefringence_at_long_wavelengths": 0.335, "birefringence_at_589_nm": 0.393, "abbe_number": 19, "onset_of_direct_absorption_at_1_per_μm_eV": 3.67, "onset_above_band_gap_eV": 0.38, "onset_of_direct_absorption_at_10_per_μm_eV": 3.71, "direct_absorption_at_589_nm_per_μm": 0, "efficiency_of_an_ideal_solar_cell_0.5_μm_thick_by_direct_absorption_percent": 0.9}, "structure": {"cell": {"a": 7.3, "b": 9.723, "c": 11.567, "alpha": 67.52, "beta": 85.02, "gamma": 70}, "sites": [["N", "2i", 0.2438, 0.832, 0.9566], ["H", "2i", 0.0203, 0.1653, 0.3762], ["H", "2i", 0.0343, 0.1479, 0.5348], ["H", "2i", 0.0636, 0.7735, 0.87], ["H", "2i", 0.1386, 0.6202, 0.3715], ["H", "2i", 0.2061, 0.0038, 0.4826], ["H", "2i", 0.2664, 0.291, 0.032], ["H", "2i", 0.3084, 0.6138, 0.4974], ["H", "2i", 0.3356, 0.602, 0.7893], ["H", "2i", 0.3331, 0.005, 0.6542], ["H", "2i", 0.3201, 0.4294, 0.1639], ["H", "2i", 0.413, 1.012, 0.2104], ["H", "2i", 0.4453, 0.8762, 0.0391], ["H", "2i", 0.4389, 0.4044, 0.3666], ["Co", "1a", 0, 0, 0], ["C", "2i", 0.0396, 0.2758, 0.7939], ["C", "2i", 0.101, 0.7186, 0.2828], ["C", "2i", 0.1208, 0.4129, 0.7447], ["C", "2i", 0.1185, 0.1286, 0.4562], ["C", "2i", 0.1921, 0.8348, 0.2536], ["C", "2i", 0.2148, 0.7556, 0.8887], ["C", "2i", 0.3404, 0.8166, 0.3423], ["C", "2i", 0.367, 0.6613, 0.8434], ["C", "2i", 0.3843, 0.6986, 0.4628], ["C", "2i", 0.3713, 0.2057, 0.4994], ["C", "2i", 0.4109, 0.0886, 0.6201], ["C", "2i", 0.4278, 0.8129, 0.9836], ["C", "2i", 0.4115, 0.2808, 0.0569], ["C", "2i", 0.4457, 0.9212, 0.3034], ["C", "2i", 0.4424, 0.3567, 0.1297], ["C", "2i", 0.4744, 0.3123, 0.4592], ["O", "2i", 0.1091, 0.1772, 0.9018], ["O", "2i", 0.152, 0.957, 0.1535], ["O", "2i", 0.2386, 0.2253, 0.4156], ["F", "2i", 0.0368, 0.5173, 0.8012], ["F", "2i", 0.09, 0.4946, 0.6206], ["F", "2i", 0.3136, 0.3634, 0.77]], "relaxed_in": "r²SCAN+rVV10", "starting_structure": "a measured one from the Crystallography Open Database"}, "ground_state": {"method": "r²SCAN+rVV10", "program": "dft", "energy_above_hull_meV_per_atom": 281, "magnetic_order": "ferromagnetic", "kind_of_order_is_decided_in_this_method": false}, "notes_on_the_results": {"notes": ["Every transition is moved up by 1.80 eV, which makes the least direct gap 3.30 eV, as in HSE06. That is also its band gap, to within 0.02 eV.", "The transition across r²SCAN+rVV10's least direct gap, at the zone-boundary point k = (0, 0.5, 0), is forbidden or nearly so: its Kane energy 2|p|²/m is under 0.01 eV. The first transition at that point whose mean Kane energy is 1 eV or more lies 1.36 eV higher.", "Direct absorption that is under 1 per μm, but can still matter in a thick piece, begins at the least direct gap of 3.30 eV.", "Some polarisation reaches 1 per μm at 3.45 eV, and each has done so by 4.03 eV. But they don't all reach it at once until 4.59 eV.", "Up to 10 eV, the mean ε₂, smoothed by 0.1 eV, has 5 peaks, of which the lowest in energy and the most prominent are 0.98 at 3.8 eV, 5.7 at 4.8 eV, 3.3 at 7.1 eV and 1.4 at 8.6 eV.", "The shift exceeds the gap that it corrects, so the strength of the absorption near the edge is uncertain. Where that absorption is strong, the index is uncertain too, even at long wavelengths. In a magnet one shift for all transitions is crude, and those within an ion's own shell, which colour many such crystals, are missing.", "The remaining notes are on the crystal's structure and ground state.", "Its volume ends 9% smaller than in the measured structure from which it began. The calculation leaves out thermal and zero-point expansion.", "The magnetic order is undecided, since the lowest states are too close to rank with confidence. The spins lie 7.3 Å or more apart and hardly couple, so they would be paramagnetic at all but the lowest temperatures.", "With one of its ions in another spin state, the crystal lies about as low, and the real one may be in that state."]}, "run_times": {"this_property": ["HSE06 single point with band energies (73 atoms, 12 k-points, bands at 6 k-points, spin-polarised): 2.1 min on 32 vCPUs (Intel Xeon).", "r²SCAN+rVV10 single point with independent-particle optics (73 atoms, 72 k-points, 310 bands, k·p interpolation between the k-points, spin-polarised): 10 min on 16 vCPUs (Intel Xeon).", "r²SCAN+rVV10 single point with independent-particle optics, with its SCF unconverged (73 atoms, 72 k-points, 1 k-point for the optics, 99 empty bands, spin-polarised): 20 min on 16 vCPUs (Intel Xeon).", "r²SCAN+rVV10 single point with independent-particle optics (73 atoms, 72 k-points, 1 k-point for the optics, 99 empty bands, spin-polarised): 8.2 min on 16 vCPUs (Intel Xeon).", "Together these used 11 vCPU-hours."]}}